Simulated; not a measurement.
{"formula": "Eu3Co2In15", "space_group": "P4/mbm", "property": "relaxed structure and formation energy", "method": {"name": "r²SCAN", "program": "dft", "known_error": "On magnetic metals in our tests, it missed measured formation enthalpies by 0.08 eV per atom and volumes by 2% on average. Its competing phases and elements may have used any of our builds. Put on one zero, their energies agreed within 0.13 meV per atom in nine of ten, but about one magnetic run in fifty ended in another state."}, "notes": ["A learned potential took the relaxation's first steps, and DFT finished it. No distortion of lower symmetry was looked for, except any that an order of spins or orbitals brings, so the crystal may be unstable against one.", "The hull is built from a list of measured and predicted phases of these elements, in the same method. Most of those were relaxed by a learned potential and then loosely by DFT, which in a few left the potential's cell as it was.", "In our tests the cohesive energies of 22 transition metals missed by 0.4 eV per atom on average, and a compound carries its elements' errors in proportion.", "The states at the Fermi level are averaged over about 0.1 eV.", "A label such as Eu1 counts that element's sites, in the structure's order.", "Our list of phases has no other structure of this formula, so none was compared.", "r²SCAN can give a metal moments that are too large, or that the real one lacks, and can choose the wrong order."], "caution": "Some of these results are doubtful; see the notes after them.", "structure": {"cell": {"a": 14.743, "c": 4.378}, "sites": [["Eu", "2a", 0, 0, 0], ["Eu", "4g", 0.1757, 0.6757, 0], ["Co", "4g", 0.379, 0.879, 0], ["In", "2d", 0, 0.5, 0], ["In", "4h", 0.2963, 0.7963, 0.5], ["In", "8i", 0.07, 0.2108, 0], ["In", "8j", 0.0023, 0.3484, 0.5], ["In", "8j", 0.0817, 0.845, 0.5]], "relaxed_in": "r²SCAN", "before_relaxation": {"source": "a measured one from the Crystallography Open Database", "space_group": "P4/mbm", "cell": {"a": 14.789, "c": 4.395}, "sites": [["Eu", "2a", 0, 0, 0], ["Eu", "4g", 0.1754, 0.6754, 0], ["Co", "4g", 0.3788, 0.8788, 0], ["In", "2d", 0, 0.5, 0], ["In", "4h", 0.2958, 0.7958, 0.5], ["In", "8i", 0.0692, 0.2098, 0], ["In", "8j", 0.0018, 0.3482, 0.5], ["In", "8j", 0.0821, 0.8449, 0.5]]}}, "values": {"formation_energy_eV_per_atom": -0.305, "energy_above_hull_meV_per_atom": 3, "cohesive_energy_eV_per_atom": 2.9, "band_gap_eV": 0.0, "states_at_fermi_level_per_eV_per_atom": 0.43, "unenhanced_sommerfeld_coefficient_mJ_per_K2_per_mol_of_atoms": 1.02, "density_g_per_cm3": 8.01, "volume_Å3_per_atom": 23.79, "magnetic_order": "antiferromagnetic", "kind_of_order_is_decided_in_this_method": false, "net_moment_μB_per_formula_unit": 0.0, "dimensions_of_bonding": 3, "is_polar": false, "nearest_neighbours_Å": {"Co–In": 2.52, "In–In": 3.07, "Eu–In": 3.27}, "neighbours": {"Eu1": "12 In (4 at 3.27 and 8 at 3.39 Å) [cuboctahedron]", "Eu2": "13 In at 3.33 to 3.78 Å", "Co": "9 In at 2.52 to 2.84 Å", "In1": "2 Co at 2.52 Å (180° apart), 8 In at 3.13 Å and 2 Eu at 3.66 Å [cuboctahedron]", "In2 and In4": "2 Co at 2.79 to 2.84 Å, 8 In at 3.07 to 3.24 Å and 2 Eu at 3.33 to 3.44 Å [distorted cuboctahedron]", "In3": "1 Co at 2.59 Å, 8 In at 3.15 to 3.24 Å and 2 Eu at 3.27 and 3.78 Å", "In5": "8 In (6 at 3.11 to 3.24 and 2 at 3.65 Å) and 4 Eu (2 at 3.39 and 2 at 3.60 Å) [distorted cuboctahedron]"}, "lowest_mixture_of_other_formulas": [{"formula": "EuCoIn5", "space_group": "P4/mmm", "share_of_atoms": 0.525, "formation_energy_eV_per_atom": -0.295, "structure_is_by_analogy": true}, {"formula": "EuIn4", "space_group": "C2/m", "share_of_atoms": 0.375, "formation_energy_eV_per_atom": -0.405, "structure_is_from": "the Materials Project"}, {"formula": "CoIn3", "space_group": "P4_2/mnm", "share_of_atoms": 0.1, "formation_energy_eV_per_atom": -0.011, "structure_is_from": "the Materials Project"}], "energy_above_that_mixture_meV_per_atom": 3}, "measured": ["Measured at an unlisted temperature: a = 14.789 Å and c = 4.395 Å (Lei et al., Inorganic Chemistry, 2009; COD 4301693). The relaxed volume is 1.0% smaller. In the measured cell, the relaxed fractional coordinates put every atom within 0.02 Å of its measured place.", "Measured: volume 24.03 Å³/atom (293 K, diffraction)."], "notes_on_the_results": {"notes": ["The formation energy is relative to distorted bcc Eu (antiferromagnetic in r²SCAN), ferromagnetic fcc Co (lower in r²SCAN than its usual form) and tetragonal In.", "The relaxed crystal is itself among the listed phases, and the Materials Project or the COD lists a sample in its space group.", "r²SCAN puts Eu's filled 4f levels too high, which narrows the gap of a compound of divalent Eu or closes it, and its volume can be 5% too small. r²SCAN puts the magnetic metals Cr, Fe and Co too low in energy beside many of their compounds, so one that has been made can seem unstable, most of all where that element is among its competing phases. In our tests, the formation energies of CoSb, Co₂P, Zr₂Co, HfCo₂, FeGe, FeSi and Cr₃Si lay about 0.1 to 0.2 eV per atom above measured ones, but those of Pt's alloys with Cr or Fe (CrPt₃, FePt, FePt₃ and Fe₃Pt) lay about as far below.", "The magnetic order is undecided, since the lowest states are too close to rank with confidence."]}, "run_times": {"relaxation_and_ground_state": ["The learned potential PET-OMat, first guess at the structure, which DFT may not use (40 atoms): 11 s on 4 vCPUs (AMD EPYC).", "r²SCAN single point (40 atoms, 12 k-points, spin-polarised): 25 min on 16 vCPUs (Intel Xeon).", "r²SCAN relaxation (40 atoms, 40 k-points, spin-polarised, 4 steps): 98 s on 16 vCPUs (Intel Xeon).", "r²SCAN single point, 78 runs (spin-polarised): from 29 s to 5.4 min (both of those: 40 atoms, 32 k-points, light settings) on 16 vCPUs, summing to 2.7 h.", "r²SCAN single point with band energies (80 atoms, 54 k-points, bands at 24 k-points, spin-polarised): 3.4 min on 16 vCPUs (Intel Xeon).", "Together these used 51 vCPU-hours."]}}